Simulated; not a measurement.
{"formula": "C26H22N2O10S2", "space_group": "P-1", "property": "electric field gradients and quadrupole couplings", "method": {"name": "r²SCAN+rVV10", "program": "dft", "known_error": "In our tests on 74 crystals, 83 quadrupole couplings of various elements lay typically 10% from the measured ones, and within 25% four times in five, though small ones can be far off."}, "notes": ["The gradients are for atoms at rest. Vzz is the tensor's principal value of largest size. A coupling is the size of eQVzz/h, for the isotope's tabulated quadrupole moment Q (Stone, IAEA, INDC(NDS)-0833, 2021). A site's number counts its element's sites in the structure's order.", "Our tests had no ²H, and no ¹⁴N in a molecule. Where water or a CH₃, NH₃ or NH₄ group turns, a measured coupling is an average, and can be far smaller.", "The remaining notes are on the crystal's structure and ground state.", "In a crystal of molecules, the gap in r²SCAN+rVV10 was typically 35 to 45% narrower than by G₀W₀ in our tests."], "caution": "Some of these results are doubtful; see the notes after them.", "values": {"sites": {"C1": {"Vzz_1e21_V_per_m2": 3.36, "asymmetry": 0.46}, "C2": {"Vzz_1e21_V_per_m2": 3.16, "asymmetry": 0.2}, "C3": {"Vzz_1e21_V_per_m2": 3.99, "asymmetry": 0.1}, "C4": {"Vzz_1e21_V_per_m2": -3.47, "asymmetry": 0.78}, "C5": {"Vzz_1e21_V_per_m2": 3.08, "asymmetry": 0.19}, "C6": {"Vzz_1e21_V_per_m2": -3.48, "asymmetry": 0.75}, "C7": {"Vzz_1e21_V_per_m2": 3.43, "asymmetry": 0.16}, "C8": {"Vzz_1e21_V_per_m2": -2.11, "asymmetry": 0.59}, "C9": {"Vzz_1e21_V_per_m2": 3.17, "asymmetry": 0.03}, "C10": {"Vzz_1e21_V_per_m2": 3.39, "asymmetry": 0.22}, "C11": {"Vzz_1e21_V_per_m2": 3.52, "asymmetry": 0.92}, "C12": {"Vzz_1e21_V_per_m2": 3.55, "asymmetry": 0.08}, "C13": {"Vzz_1e21_V_per_m2": 2.21, "asymmetry": 0.62}, "H1": {"Vzz_1e21_V_per_m2": 2.81, "asymmetry": 0.05, "isotope": "2H", "quadrupole_coupling_size_MHz": 0.194, "highest_NQR_line_MHz": 0.148}, "H2": {"Vzz_1e21_V_per_m2": 2.71, "asymmetry": 0.09, "isotope": "2H", "quadrupole_coupling_size_MHz": 0.187, "highest_NQR_line_MHz": 0.145}, "H3": {"Vzz_1e21_V_per_m2": 2.65, "asymmetry": 0.08, "isotope": "2H", "quadrupole_coupling_size_MHz": 0.183, "highest_NQR_line_MHz": 0.141}, "H4": {"Vzz_1e21_V_per_m2": 2.79, "asymmetry": 0.03, "isotope": "2H", "quadrupole_coupling_size_MHz": 0.193, "highest_NQR_line_MHz": 0.146}, "H5": {"Vzz_1e21_V_per_m2": 2.75, "asymmetry": 0.08, "isotope": "2H", "quadrupole_coupling_size_MHz": 0.19, "highest_NQR_line_MHz": 0.147}, "H6": {"Vzz_1e21_V_per_m2": 2.31, "asymmetry": 0.17, "isotope": "2H", "quadrupole_coupling_size_MHz": 0.16, "highest_NQR_line_MHz": 0.127}, "H7": {"Vzz_1e21_V_per_m2": 2.88, "asymmetry": 0.04, "isotope": "2H", "quadrupole_coupling_size_MHz": 0.199, "highest_NQR_line_MHz": 0.151}, "H8": {"Vzz_1e21_V_per_m2": 2.77, "asymmetry": 0.1, "isotope": "2H", "quadrupole_coupling_size_MHz": 0.191, "highest_NQR_line_MHz": 0.148}, "H9": {"Vzz_1e21_V_per_m2": 3.07, "asymmetry": 0.11, "isotope": "2H", "quadrupole_coupling_size_MHz": 0.212, "highest_NQR_line_MHz": 0.164}, "H10": {"Vzz_1e21_V_per_m2": 2.83, "asymmetry": 0.05, "isotope": "2H", "quadrupole_coupling_size_MHz": 0.196, "highest_NQR_line_MHz": 0.149}, "H11": {"Vzz_1e21_V_per_m2": 2.9, "asymmetry": 0.04, "isotope": "2H", "quadrupole_coupling_size_MHz": 0.2, "highest_NQR_line_MHz": 0.152}, "O1": {"Vzz_1e21_V_per_m2": 12.0, "asymmetry": 0.18, "isotope": "17O", "quadrupole_coupling_size_MHz": 7.43, "highest_NQR_line_MHz": 2.21}, "O2": {"Vzz_1e21_V_per_m2": 12.6, "asymmetry": 0.1, "isotope": "17O", "quadrupole_coupling_size_MHz": 7.8, "highest_NQR_line_MHz": 2.34}, "O3": {"Vzz_1e21_V_per_m2": -14.3, "asymmetry": 0.11, "isotope": "17O", "quadrupole_coupling_size_MHz": 8.88, "highest_NQR_line_MHz": 2.66}, "O4": {"Vzz_1e21_V_per_m2": 12.4, "asymmetry": 0.04, "isotope": "17O", "quadrupole_coupling_size_MHz": 7.68, "highest_NQR_line_MHz": 2.3}, "O5": {"Vzz_1e21_V_per_m2": 13.3, "asymmetry": 0.29, "isotope": "17O", "quadrupole_coupling_size_MHz": 8.22, "highest_NQR_line_MHz": 2.43}, "N": {"Vzz_1e21_V_per_m2": 2.15, "asymmetry": 0.12, "Vzz_axis": "at 89° to the line to its nearest atom, an H", "isotope": "14N", "quadrupole_coupling_size_MHz": 1.06, "highest_NQR_line_MHz": 0.827}, "S": {"Vzz_1e21_V_per_m2": 1.13, "asymmetry": 0.88, "isotope": "33S", "quadrupole_coupling_size_MHz": 1.89, "highest_NQR_line_MHz": 1.06}}}, "structure": {"cell": {"a": 7.289, "b": 7.767, "c": 11.084, "alpha": 86.52, "beta": 88.38, "gamma": 70.46}, "sites": [["C", "2i", 0.0023, 0.0823, 0.4788], ["C", "2i", 0.0514, 0.2943, 0.3182], ["C", "2i", 0.0848, 0.1136, 0.3626], ["C", "2i", 0.1199, 0.3282, 0.2054], ["C", "2i", 0.1939, 0.971, 0.2911], ["C", "2i", 0.2579, 0.0124, 0.1792], ["C", "2i", 0.2541, 0.8268, 0.8872], ["C", "2i", 0.281, 0.9501, 0.7976], ["C", "2i", 0.3364, 0.6399, 0.8727], ["C", "2i", 0.3848, 0.8883, 0.6928], ["C", "2i", 0.4115, 0.3686, 0.4295], ["C", "2i", 0.4447, 0.5763, 0.7696], ["C", "2i", 0.468, 0.7004, 0.6791], ["H", "2i", 0.0308, 0.5914, 0.6296], ["H", "2i", 0.0612, 0.7971, 0.4697], ["H", "2i", 0.0979, 0.4648, 0.1662], ["H", "2i", 0.1657, 0.8748, 0.9664], ["H", "2i", 0.2274, 0.8288, 0.3216], ["H", "2i", 0.2657, 0.2116, 0.0516], ["H", "2i", 0.3136, 0.5433, 0.9411], ["H", "2i", 0.344, 0.9101, 0.1198], ["H", "2i", 0.339, 0.2833, 0.5846], ["H", "2i", 0.4032, 0.9834, 0.6222], ["H", "2i", 0.4911, 0.5692, 0.242], ["O", "2i", 0, 0.2273, 0.8795], ["O", "2i", 0.1871, 0.284, 0.7045], ["O", "2i", 0.3043, 0.526, 0.437], ["O", "2i", 0.3328, 0.2175, 0.9047], ["O", "2i", 0.4295, 0.2382, 0.5162], ["N", "2i", 0.2191, 0.1876, 0.1388], ["S", "2i", 0.1909, 0.1883, 0.8226]], "relaxed_in": "r²SCAN+rVV10", "starting_structure": "a measured one from the Crystallography Open Database"}, "ground_state": {"method": "r²SCAN+rVV10", "program": "dft", "energy_above_hull_meV_per_atom": 207, "magnetic_order": "none"}, "notes_on_the_results": {"notes": ["By Löwdin's projections, N's p orbital along the axis of Vzz holds 1.19 electrons, and the two across it 1.36 each on average. These counts move charge from anions to cations, so they compare only between sites with like neighbours, and to about 0.03 electron. In our tests an imbalance of under 0.2 electron followed the gradient poorly.", "Where the asymmetry is near 1, Vzz's sign and axis say little."]}, "run_times": {"this_property": ["r²SCAN+rVV10 single point with electric field gradients (62 atoms, 75 k-points): 37 s on 16 vCPUs (Intel Xeon).", "r²SCAN+rVV10 single point (62 atoms, 75 k-points): 32 s on 16 vCPUs (AMD EPYC).", "Together these used 18 vCPU-minutes."]}}